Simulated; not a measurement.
{"formula": "SmYGeBr2", "space_group": "P3m1", "property": "band gap", "method": {"name": "HSE06, without phonons or spin–orbit coupling", "program": "our DFT code", "known_error": "In our tests on six semiconductors with 4f electrons in the core, HSE06's gap was narrower than the measured one, mostly an edge of absorption, by 0.35 eV on average and by up to 0.6."}, "notes": ["Real 4f levels can lie within the gap, and absorb light below it.", "The remaining notes are on the crystal's structure and ground state.", "Sm is calculated as trivalent, with its 4f electrons held in the core, so their moment and levels are left out. Its PAW file is pslibrary's, regenerated with an added f projector that was set by agreement with VASP.", "Sm's empty 4f level may really lie below the conduction band, and narrow the gap. Sm is really divalent in salts such as its diiodide, but is held trivalent here. So this crystal may really lie above a mixture that holds Sm²⁺."], "structure": {"cell": {"a": 4.162, "c": 9.83}, "sites": [["Sm", "1a", 0, 0, 0], ["Y", "1b", "1/3", "2/3", 0.3278], ["Ge", "1c", "2/3", "1/3", 0.1667], ["Br", "1a", 0, 0, 0.5029], ["Br", "1b", "1/3", "2/3", 0.8178]], "relaxed_in": "r²SCAN+rVV10", "starting_structure": "a calculated one from the Open Quantum Materials Database"}, "values": {"band_gap_eV": 0.45, "gap_type": "indirect", "valence_top_at": "Γ", "conduction_bottom_at": "M", "least_direct_gap_eV": 0.87, "least_direct_gap_at": "M"}, "ground_state": {"method": "r²SCAN+rVV10", "program": "our DFT code", "energy_above_hull_meV_per_atom": 2, "band_gap_eV": 0.26, "magnetic_order_without_4f_moments": "none"}, "run_times": {"this_property": ["Our DFT code, HSE06 single point with band energies, 2 runs (5 atoms, 144 k-points): 67 s (bands at 2 k-points) and 2.2 min (bands at 6 k-points) on 16 vCPUs (Intel Xeon)."]}}